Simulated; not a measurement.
{"formula": "Cu2MnSnSe4", "space_group": "I-42m", "property": "vacancy", "of": {"defect": "Se vacancy", "charge": 0}, "method": {"name": "r²SCAN supercell, relaxed in a fixed cell", "program": "dft", "known_error": "In 25 pure metals the vacancy's energy was 0.3 eV from the measured one on average and up to 1.1 eV off, and five vacancies other than O's in compounds with a gap were 0.2 to 1.1 eV too low; no alloy or metallic compound was checked, and of magnetic compounds only two oxides, whose O vacancies were 0.3 and 0.9 eV too high."}, "notes": ["It is in an antiferromagnetic supercell of 64 atoms that repeats every 11.5 Å.", "In the compound the chemical potential of Se is at most its element's, and wherever it is lower, the vacancy costs less by as much.", "Only the neutral defect was calculated, though in a crystal with a gap a charged one may cost less.", "The values leave out spin–orbit coupling.", "The remaining notes are on the crystal's structure and ground state.", "r²SCAN can choose the wrong magnetic order, or give one to a crystal that really has none."], "caution": "The crystal's structure or ground state is in some doubt; see the notes after the results.", "structure": {"cell": {"a": 5.764, "c": 11.408}, "sites": [["Cu", "4d", 0, 0.5, 0.25], ["Mn", "2a", 0, 0, 0], ["Sn", "2b", 0, 0, 0.5], ["Se", "8i", 0.2468, 0.2468, 0.1362]], "relaxed_in": "r²SCAN", "starting_structure": "a calculated one from the Materials Project"}, "values": {"formation_energy_with_its_atom_put_in_its_element_eV": 2.07, "the_same_with_no_atom_moved_eV": 3.08, "element_as": "trigonal Se (space group P3_121)", "change_of_net_moment_muB": 0.0}, "ground_state": {"method": "r²SCAN", "program": "dft", "energy_above_hull_meV_per_atom": 12, "magnetic_order": "antiferromagnetic"}, "notes_on_the_results": {"notes": ["A magnetic order or a slight distortion makes its Se atoms unlike, and this is the cheapest that was calculated.", "Relaxing moves the nearest atoms: 2 Cu by 0.61 Å outwards; 1 Mn by 0.10 Å outwards; 1 Sn by 0.57 Å inwards. The distances that shorten by 0.4 Å or more, to under 3.6 Å, are 1 Mn–Sn from 4.08 to 3.57 Å, 2 Cu–Mn from 4.05 to 3.54 Å and 1 Cu–Sn from 4.05 to 3.59 Å.", "The crystal's gap in r²SCAN is 0.16 eV, and the vacancy leaves no level deep in it, and no free electrons or holes. Its filled levels lie in the valence band or near it, so any electrons that it frees lie that low, which doesn't rule out a deep donor.", "A learned potential (PET-OMat) gave DFT its first guesses. It also pushed the atoms around this vacancy to look for other minima, and the lowest that it reached in that way led DFT to the same energy as another starting structure. From the undistorted crystal, DFT reached the same energy. Also relaxed: another Se, at the same energy (its largest move is Cu's 0.61 Å and its shortest new contact is Mn–Sn at 3.51 Å).", "The remaining notes are on the crystal's structure and ground state.", "The ground state's band edges weren't searched for again with spin–orbit coupling, so its gap with that may be too wide.", "Calculated moments can open a gap as narrow as this crystal's in one that is really a metal, as r²SCAN's do in TaSe₂, though a real gap may also be wider."]}, "run_times": {"this_property": ["The learned potential PET-OMat, relaxations of a supercell with a vacancy (63 atoms, 2 defect positions): 39 s on 16 vCPUs (AMD EPYC).", "r²SCAN relaxation in a fixed cell, 7 runs (6 k-points, spin-polarised): from 48 s (64 atoms, 4 steps) to 8.4 min (63 atoms, 13 steps) on 16 vCPUs, summing to 35 min.", "r²SCAN single point, 6 runs (spin-polarised): from 32 s (63 atoms, 6 k-points) to 9.2 min (63 atoms, 36 k-points) on 16 vCPUs, summing to 19 min.", "r²SCAN single point (16 atoms, 24 k-points, spin-polarised): 80 s on 4 vCPUs (Intel Xeon).", "Together these used 15 vCPU-hours.", "Its runs, timed or not, include those on the perfect crystal, but not any shared ones behind its element's energy."]}}